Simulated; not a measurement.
{"formula": "Tl3AgTe2", "space_group": "P2_1/c", "property": "orbital make-up of the electronic states", "method": {"name": "r²SCAN+rVV10, with Löwdin's projections of the states", "program": "our DFT code", "known_error": "In our tests on 61 crystals, our DFT code and VASP agreed within 0.05 eV on a centre and 1 point on a share nine times in ten, but another choice of orbitals often changes a share by 10 to 60% of itself, and typically moves a centre by 0.1 eV, or by 0.3 for an early metal's d and 0.7 for a metal's p."}, "notes": ["Our DFT code projects the states on free atoms' orbitals, made orthogonal by Löwdin's method, and our own script averages over energy, so counts and shares are approximate.", "A shell's centre is the mean energy of the middle 80% of its filled states, over all its element's atoms, and its marks are the means around their 10% and 90% points. Its count includes its share of the bonds, so a formally empty shell has one too.", "Energies are from the valence-band top, and states are counted down to −12 eV, or −17 for Tl 6s, Tl 6p, Te 5s and Te 5p. A shell may have gaps between its marks, so its centre is a mean and needn't be a level. Weight in a distant band can pull a mark far out, and the centre too.", "The shares of the highest filled and the lowest empty state are means over any states that are degenerate with them. Those within 0.3 eV can differ, since a flatter band nearby can outweigh that state.", "The rest of the states lies in shells that aren't named, such as most elements' outer s, or in no orbital, as between the atoms. Most metals' empty p shells aren't projected on, so their neighbours' counts and shares take in part of that weight.", "These states are calculated without spin–orbit coupling, which would split Te 5p and Tl 6p.", "The remaining notes are on the crystal's structure and ground state.", "r²SCAN+rVV10 puts Cu's and Ag's filled d levels too high, so such a compound's gap is typically 0.6 to 1.1 eV too narrow, and can close.", "With spin–orbit coupling a gap in r²SCAN+rVV10 is usually too narrow, so it needn't be nearer the real one than the gap without."], "caution": "The crystal's structure or ground state is in some doubt; see the notes after the results.", "structure": {"cell": {"a": 11.106, "b": 7.473, "c": 9.857, "beta": 116.29}, "sites": [["Tl", "4e", 0.0872, 0.2126, 0.1676], ["Tl", "4e", 0.2643, 0.0087, 0.5354], ["Tl", "4e", 0.2879, 0.0144, 0.9871], ["Ag", "4e", 0.4046, 0.6661, 0.8235], ["Te", "4e", 0.1251, 0.7316, 0.6897], ["Te", "4e", 0.4629, 0.2295, 0.3547]], "relaxed_in": "r²SCAN+rVV10", "starting_structure": "a measured one from the Crystallography Open Database"}, "values": {"filled_shells": {"Tl 6s": {"electrons_per_atom": 1.8, "centre_eV": -5.02, "lower_mark_eV": -7.0, "upper_mark_eV": -1.2}, "Tl 6p": {"electrons_per_atom": 1.2, "centre_eV": null, "lower_mark_eV": null, "upper_mark_eV": -0.9}, "Ag 4d": {"electrons_per_atom": 9.9, "centre_eV": -3.98, "lower_mark_eV": -4.7, "upper_mark_eV": -2.8}, "Te 5s": {"electrons_per_atom": 1.8, "centre_eV": -10.67, "lower_mark_eV": -11.7, "upper_mark_eV": -7.0}, "Te 5p": {"electrons_per_atom": 4.4, "centre_eV": -2.0, "lower_mark_eV": -5.3, "upper_mark_eV": -0.5}}, "shares_within_0.3_eV_of_the_valence_band_top_percent": {"Te 5p": 66, "Tl 6s": 16, "Tl 6p": 9, "Ag 4d": 7, "the rest": 2}, "shares_within_0.3_eV_of_the_conduction_band_bottom_percent": {"Tl 6p": 66, "Te 5s": 13, "Te 5p": 10, "Tl 6s": 5, "Ag 4d": 1, "the rest": 6}, "shares_of_the_highest_filled_state_percent": {"Te 5p": 75, "Ag 4d": 8, "Tl 6s": 8, "Tl 6p": 7, "the rest": 2}, "shares_of_the_lowest_empty_state_percent": {"Tl 6p": 70, "Te 5s": 15, "Te 5p": 8, "Tl 6s": 3, "Ag 4d": 1, "the rest": 3}}, "ground_state": {"method": "r²SCAN+rVV10", "program": "our DFT code", "energy_above_hull_meV_per_atom": 0, "magnetic_order": "none"}, "notes_on_the_results": {"notes": ["Part of Tl 6p lies far down, among the s bands, which pull its lower mark down to −10.6 eV, and can pull its centre too, which comes out at −3.72 eV, so neither is given as a value.", "The remaining notes are on the crystal's structure and ground state.", "The ground state's band edges weren't searched for again with spin–orbit coupling, so its gap with that may be too wide."]}, "run_times": {"this_property": ["Our DFT code, r²SCAN+rVV10 single point with density of states (24 atoms, 48 k-points, 336-point k-mesh for the density of states): 2.9 min on 16 vCPUs (AMD EPYC)."]}}